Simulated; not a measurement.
{"formula": "Cu4NiSi2S7", "space_group": "P1", "property": "surface energy and band edges", "of": {"face": "(-1 1 1)", "terminations": ["Cu, with S at 0.28 Å and SiS at 0.62 Å beneath it as cut", "S, with Ni at 0.19 Å beneath it as cut"]}, "method": {"name": "r²SCAN on a slab, with HSE06 for the band edges that are marked so", "program": "dft", "known_error": "Magnets with a gap are untested, and on ten faces of other crystals ionisation energies were on average 0.8 eV too low in r²SCAN and 0.4 eV off in HSE06, and up to 1.7 and 1.1 too low."}, "notes": ["Those differ slightly, which adds to the error of any difference between the runs, and can by itself fail a check.", "The slab was started in the crystal's magnetic order, and no other was tried at the face.", "The band edges given are the crystal's own.", "Broken Si–S bonds may be left dangling, and a face that rebonds can have a far lower energy and other band edges.", "The surface stress is rough: in our test on one face of a metal, it went from 0.8 to 1.9 N/m with the mesh and the thickness.", "The moments are sizes, for each element's outermost atoms, however deep those lie. Each is within a sphere whose radius is about 0.4 of its atom's shortest bond, so a change in that bond at the face changes the value by that alone.", "The cut breaks 6.6 Cu–S (2.26 to 2.29 Å), 3.3 Ni–S (2.25 to 2.30 Å) and 1.7 Si–S (2.23 Å) bonds per nm², for the two new faces together.", "The slab's two sides differ, so its energy and stress are their means, and any pair of numbers is in the order of the terminations.", "The slab's atoms weren't shaken in DFT, so any distortion that orders the orbitals at the face may have been missed. In our tests with a U on six faces whose ions have a choice of orbitals, shaking lowered two surface energies, by 12 and 23%.", "The slab is bare and stoichiometric. A learned potential (PET-OMat) chose its cut and starting positions, from which r²SCAN relaxed it, with its middle held. A reconstruction may have been missed.", "The remaining notes are on the crystal's structure and ground state.", "r²SCAN can choose the wrong magnetic order, or give one to a crystal that really has none."], "caution": "Some of these results are doubtful; see the notes after them.", "values": {"mean_surface_energy_J_per_m2": 0.59, "ionisation_energy_eV": [5.47, 5.79], "electron_affinity_eV": [5.27, 5.58], "ionisation_energy_hse06_eV": [6.02, 6.13], "electron_affinity_hse06_eV": [4.52, 4.64], "work_function_eV": [5.49, 5.8], "mean_tensile_surface_stress_averaged_over_directions_N_per_m": 0.2, "outer_atoms_move_out_from_slab_middle_A": [{"Cu": -0.63}, {"S": 0.26}], "moment_within_spheres_of_topmost_atoms_μB": [{"Ni": 0.78}, {"Ni": 1.09}], "their_moment_within_spheres_in_the_crystal_μB": [{"Ni": 1.25}, {"Ni": 1.25}]}, "structure": {"cell": {"a": 5.259, "b": 6.297, "c": 8.149, "alpha": 97.34, "beta": 91.12, "gamma": 114.22}, "sites": [["Cu", "1a", 0, 0, 0], ["Cu", "1a", 0.13, 0.2935, 0.4271], ["Cu", "1a", 0.4179, 0.8525, 0.2955], ["Cu", "1a", 0.5774, 0.1567, 0.7214], ["Ni", "1a", 0.3073, 0.6054, 0.8704], ["Si", "1a", 0.7184, 0.4239, 0.1436], ["Si", "1a", 0.8825, 0.7225, 0.5755], ["S", "1a", 0.0859, 0.7016, 0.0808], ["S", "1a", 0.2361, 0.0014, 0.507], ["S", "1a", 0.4003, 0.3008, 0.9424], ["S", "1a", 0.5589, 0.5693, 0.3618], ["S", "1a", 0.6937, 0.8561, 0.7685], ["S", "1a", 0.8019, 0.1437, 0.2093], ["S", "1a", 0.9748, 0.4462, 0.6494]], "relaxed_in": "r²SCAN", "starting_structure": "a measured one from the Crystallography Open Database", "slab": {"atoms": 84, "thickness_A": 24.1, "surface_cell": {"a": 6.34, "b": 9.61, "gamma": 83.7}}}, "ground_state": {"method": "r²SCAN", "program": "dft", "energy_above_hull_meV_per_atom": 4, "magnetic_order": "antiferromagnetic"}, "notes_on_the_results": {"notes": ["Relaxing forms new Ni–Si bonds of 2.34 Å.", "It moves Ni atoms by up to 1.9 Å, so the values are of a face that has rearranged, and may no longer end as it was cut.", "The slab has no gap. That may be because its faces have states of their own or charge passes between them, but also because its d or f electrons have filled other orbitals than in the crystal, so all its values are doubtful.", "HSE06 was run on a mesh that is coarse for a slab with no gap, so its band edges are less sure.", "Another cut of this face gives 0.59 J/m², as the mean of its two sides.", "The remaining notes are on the crystal's structure and ground state.", "The crystal's relaxation began in space group C2 with 14 atoms in the primitive cell, and didn't keep that symmetry.", "The pattern of the opposed spins is in doubt, since the order that was lowest in rougher runs seems to lack a change of structure by which the ground state gained.", "Calculated moments can open a gap as narrow as this crystal's in one that is really a metal, as r²SCAN's do in TaSe₂, though a real gap may also be wider."]}, "run_times": {"this_property": ["The learned potential PET-OMat, first guess at the structure, which DFT may not use (28 atoms): 12 s on 4 vCPUs (AMD EPYC).", "The learned potential PET-OMat, screening and relaxations of candidate slabs, 7 runs: from 8 s (at most 96 atoms) to 4.1 min (at most 194 atoms, 8 faces) on 16 vCPUs, summing to 13 min.", "r²SCAN single point, 17 runs (spin-polarised): from 58 s (28 atoms, 75 k-points) to 12 min (168 atoms, 6 k-points, cell with vacuum) on 16 vCPUs (AMD EPYC), summing to 87 min.", "r²SCAN single point, 15 runs (spin-polarised): from 8.7 min (84 atoms, 54 k-points, cell with vacuum) to 54 min (168 atoms, 25 k-points, cell with vacuum) on 32 vCPUs, summing to 5.7 h.", "r²SCAN relaxation in a fixed cell, 9 runs (spin-polarised, cell with vacuum): from 3.3 min (56 atoms, 12 k-points, 7 steps) to 17 min (84 atoms, 24 k-points, 8 steps) on 16 vCPUs, summing to 85 min.", "r²SCAN relaxation in a fixed cell, 6 runs (spin-polarised, cell with vacuum): from 6.5 min (112 atoms, 12 k-points, 5 steps) to 16 min (168 atoms, 9 k-points, 8 steps) on 32 vCPUs (AMD EPYC), summing to 66 min.", "HSE06 single point with band energies (28 atoms, 24 k-points, bands at 2 k-points, spin-polarised): 2.1 min on 32 vCPUs (AMD EPYC).", "r²SCAN single point with band energies, 2 runs (28 atoms, bands at 1 k-point, spin-polarised): 27 s (24 k-points) and 48 s (45 k-points) on 16 vCPUs (AMD EPYC).", "r²SCAN single point with band energies (168 atoms, 24 k-points, bands at 14 k-points, spin-polarised, cell with vacuum): 39 min on 32 vCPUs (Intel Xeon).", "HSE06 single point, 2 runs (56 atoms, 12 k-points, spin-polarised, cell with vacuum): 4.0 to 6.8 h each on 32 vCPUs.", "r²SCAN single point, 3 runs (spin-polarised, cell with vacuum): from 49 min (84 atoms, 54 k-points) to 5.0 h (168 atoms, 24 k-points) on 32 vCPUs, summing to 6.8 h.", "HSE06 single point, with its SCF unconverged, 3 runs (112 atoms, spin-polarised, cell with vacuum): from 65 min (4 k-points) to 2.0 h (6 k-points) on 32 vCPUs (Intel Xeon), summing to 4.8 h.", "HSE06 single point, out of memory, 3 runs (112 atoms, spin-polarised, cell with vacuum): from 24 s (4 k-points) to 82 s (6 k-points) on 16 vCPUs (AMD EPYC), summing to 2.3 min.", "Together these used 1005 vCPU-hours.", "These runs were for 7 cuts of its faces together."]}}